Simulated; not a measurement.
{"formula": "Sn4OS3", "space_group": "Pmn2_1", "property": "electric field gradients and quadrupole couplings", "method": {"name": "r²SCAN+rVV10", "program": "dft", "known_error": "In our tests on 74 crystals, 83 quadrupole couplings of various elements lay typically 10% from the measured ones, and within 25% four times in five, though small ones can be far off."}, "notes": ["The gradients are for atoms at rest. Vzz is the tensor's principal value of largest size. A coupling is the size of eQVzz/h, for the isotope's tabulated quadrupole moment Q (Stone, IAEA, INDC(NDS)-0833, 2021). A site's number counts its element's sites in the structure's order.", "Spin–orbit coupling is left out, which can move the gradients at and beside Sn. In our tests it moved some heavy elements' by next to nothing, and Bi's in Bi₂Se₃ by over half."], "caution": "Some of these results are doubtful; see the notes after them.", "structure": {"cell": {"a": 9.858, "b": 6.798, "c": 5.945}, "sites": [["Sn", "2a", 0, 0.1115, 0], ["Sn", "2a", 0, 0.7415, 0.4617], ["Sn", "4b", 0.1883, 0.7086, 0.9625], ["O", "2a", 0, 0.6445, 0.7957], ["S", "2a", 0, 0.1051, 0.5696], ["S", "4b", 0.2166, 0.3369, 0.0504]], "relaxed_in": "r²SCAN+rVV10", "starting_structure": "a calculated one from the Alexandria database"}, "values": {"sites": {"Sn1": {"Vzz_1e21_V_per_m2": -12.7, "asymmetry": 0.15}, "Sn2": {"Vzz_1e21_V_per_m2": -22.6, "asymmetry": 0.75}, "Sn3": {"Vzz_1e21_V_per_m2": -16.0, "asymmetry": 0.24}, "O": {"Vzz_1e21_V_per_m2": -7.22, "asymmetry": 0.14, "Vzz_axis": "at 82° to its shortest bond (to Sn)", "isotope": "17O", "quadrupole_coupling_size_MHz": 4.47, "highest_NQR_line_MHz": 1.33}, "S1": {"Vzz_1e21_V_per_m2": 7.3, "asymmetry": 1.0, "isotope": "33S", "quadrupole_coupling_size_MHz": 12.3, "highest_NQR_line_MHz": 7.07}, "S2": {"Vzz_1e21_V_per_m2": -4.73, "asymmetry": 0.5, "isotope": "33S", "quadrupole_coupling_size_MHz": 7.93, "highest_NQR_line_MHz": 4.13}}}, "ground_state": {"method": "r²SCAN+rVV10", "program": "dft", "energy_above_hull_meV_per_atom": 118, "magnetic_order": "none"}, "notes_on_the_results": {"notes": ["Among the atoms of O, Vzz lies along 2 different directions.", "By Löwdin's projections, O's p orbital along the axis of Vzz holds 1.83 electrons, and the two across it 1.60 each on average. These counts move charge from anions to cations, so they compare only between sites with like neighbours, and to about 0.03 electron. In our tests such counts followed large changes of a gradient, but not always those of about 10%.", "Where the asymmetry is near 1, Vzz's sign and axis say little.", "The remaining notes are on the crystal's structure and ground state.", "At its size, the gap in r²SCAN+rVV10 is typically 20 to 40% too narrow, by our tests, and can be under half the real one."]}, "run_times": {"this_property": ["r²SCAN+rVV10 single point with electric field gradients (16 atoms, 96 k-points): 38 s on 4 vCPUs (AMD EPYC).", "r²SCAN+rVV10 single point (16 atoms, 96 k-points): 60 s on 4 vCPUs (AMD EPYC).", "Together these used 6.5 vCPU-minutes."]}}